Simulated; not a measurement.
{"formula": "Rb3AgMg2Cl8", "space_group": "P-3m1", "property": "relaxed structure and formation energy", "method": {"name": "r²SCAN+rVV10", "program": "dft"}, "notes": ["A learned potential took the relaxation's first steps, and DFT finished it. No distortion of lower symmetry was looked for, except any that an order of spins or orbitals brings, so the crystal may be unstable against one.", "The hull is built from a list of measured and predicted phases of these elements, in the same method. Most of those were relaxed by a learned potential and then loosely by DFT, which in a few left the potential's cell as it was.", "In our tests the cohesive energies of 22 transition metals missed by 0.4 eV per atom on average, and a compound carries its elements' errors in proportion.", "A label such as Rb1 counts that element's sites, in the structure's order.", "The formation energy is relative to bcc Rb, fcc Ag, hcp Mg and Cl₂ molecules.", "Our list of phases has no other structure of this formula, so none was compared.", "r²SCAN+rVV10 puts Cu's and Ag's filled d levels too high, so such a compound's gap is typically 1 to 2 eV too narrow, and can close."], "values": {"formation_energy_eV_per_atom": -2.005, "energy_above_hull_meV_per_atom": 71, "cohesive_energy_eV_per_atom": 3.42, "band_gap_eV": 4.11, "gap_is_direct": true, "least_direct_gap_eV": 4.11, "density_g_per_cm3": 2.83, "volume_Å3_per_atom": 29.19, "magnetic_order": "none", "dimensions_of_bonding": 3, "is_polar": false, "nearest_neighbours_Å": {"Mg–Cl": 2.27, "Ag–Cl": 2.7, "Rb–Cl": 3.1}, "neighbours": {"Rb1": "12 Cl (6 at 3.51 and 6 at 4.16 Å) [distorted RbCl₁₂ icosahedron]", "Rb2": "10 Cl (1 at 3.10, 3 at 3.48 and 6 at 3.65 Å)", "Ag": "6 Cl at 2.70 Å [AgCl₆ octahedron, angles 82 to 98°]", "Mg": "4 Cl (1 at 2.27 and 3 at 2.33 Å) [MgCl₄ tetrahedron, angles 102 to 116°]", "Cl1": "1 Mg at 2.27 Å and 4 Rb (1 at 3.10 and 3 at 4.16 Å)", "Cl2": "1 Mg at 2.33 Å, 1 Ag at 2.70 Å and 4 Rb (1 at 3.48, 1 at 3.51 and 2 at 3.65 Å)"}, "shortest_distances_of_other_pairs_Å": {"Rb–Mg": 3.83}, "lowest_mixture_of_other_formulas": [{"formula": "Rb3Mg2Cl7", "space_group": "I4/mmm", "share_of_atoms": 0.857, "formation_energy_eV_per_atom": -2.31, "structure_is_from": "Alexandria"}, {"formula": "AgCl", "space_group": "Fm-3m", "share_of_atoms": 0.143, "formation_energy_eV_per_atom": -0.673, "structure_is_from": "the Materials Project"}], "energy_above_that_mixture_meV_per_atom": 71}, "structure": {"cell": {"a": 7.16, "c": 9.204}, "sites": [["Rb", "1a", 0, 0, 0], ["Rb", "2d", "1/3", "2/3", 0.3877], ["Ag", "1b", 0, 0, 0.5], ["Mg", "2d", "1/3", "2/3", 0.8035], ["Cl", "2d", "1/3", "2/3", 0.0504], ["Cl", "6i", 0.165, 0.835, 0.6908]], "relaxed_in": "r²SCAN+rVV10", "before_relaxation": {"source": "a calculated one from the Alexandria database", "space_group": "P-3m1", "cell": {"a": 7.41, "c": 9.371}, "sites": [["Rb", "1a", 0, 0, 0], ["Rb", "2d", "1/3", "2/3", 0.3759], ["Ag", "1b", 0, 0, 0.5], ["Mg", "2d", "1/3", "2/3", 0.7936], ["Cl", "2d", "1/3", "2/3", 0.0383], ["Cl", "6i", 0.1668, 0.8332, 0.6868]]}}, "notes_on_the_results": {"notes": ["Through its 6 Cl, Ag shares corners with 6 Mg. Through its 4 Cl, Mg shares corners with 3 Ag. That count leaves out Rb.", "No moments survive from a start with parallel spins.", "The band gap is direct, at Γ. The valence bands are as high at L, to within 0.01 eV."], "on_the_method": {"known_error": "On compounds with a large volume per atom in our tests, it missed measured formation enthalpies by 0.06 eV per atom and volumes by 1.7% on average. Its competing phases and elements may have used any of our builds. Put on one zero, their energies agreed within 0.13 meV per atom in nine of ten, but about one magnetic run in fifty ended in another state."}}, "run_times": {"relaxation_and_ground_state": ["The learned potential PET-MAD, first guess at the structure, which DFT may not use (14 atoms): 14 s on 4 vCPUs (Intel Xeon).", "r²SCAN+rVV10 single point, 2 runs (14 atoms): 19 s (108 k-points) and 22 s (36 k-points, spin-polarised) on 4 vCPUs (Intel Xeon).", "r²SCAN+rVV10 relaxation (14 atoms, 36 k-points, 5 steps): 9 s on 16 vCPUs (Intel Xeon).", "r²SCAN+rVV10 single point with band energies (14 atoms, 36 k-points, bands at 25 k-points): 3 s on 16 vCPUs (AMD EPYC).", "r²SCAN+rVV10 single point with band energies (14 atoms, 36 k-points, bands at 9 k-points): 17 s on 4 vCPUs (Intel Xeon).", "Together these used 8.0 vCPU-minutes."]}}